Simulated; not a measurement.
{"formula": "CoSF", "space_group": "P2/m", "property": "altermagnetism and spin splitting", "method": {"name": "r²SCAN", "program": "dft", "known_error": "Its classing of a given order agreed with a second analysis for all 137 antiferromagnets in our tests, so it is as sure as the calculated order and structure."}, "notes": ["The remaining notes are on the crystal's structure and ground state.", "r²SCAN can choose the wrong magnetic order, or give one to a crystal that really has none."], "caution": "The crystal's structure or ground state is in some doubt; see the notes after the results.", "values": {"is_altermagnet": false, "largest_spin_moment_within_a_sphere_μB": 2.52}, "structure": {"cell": {"a": 4.422, "b": 3.245, "c": 5.65, "beta": 96.63}, "sites": [["Co", "1a", 0, 0, 0], ["Co", "1h", 0.5, 0.5, 0.5], ["S", "2m", 0.2066, 0, 0.6168], ["F", "2n", 0.2482, 0.5, 0.138]], "relaxed_in": "r²SCAN", "starting_structure": "a calculated one from the Open Quantum Materials Database"}, "ground_state": {"method": "r²SCAN", "program": "dft", "energy_above_hull_meV_per_atom": 137, "magnetic_order": "antiferromagnetic"}, "notes_on_the_results": {"notes": ["In the calculated order, spins are parallel out to 3.25 Å, and opposed in all of the Co1–Co2 pairs at 3.75 Å and in none at 4.12 Å. An element's sites are numbered as they come in the structure. The real crystal's pattern can be another.", "It isn't an altermagnet, since a translation takes one spin's atoms to the other's, which makes the two spins' bands the same at every k-point. None of the orders that were searched is one.", "The remaining notes are on the crystal's structure and ground state.", "Without a U, the gap in r²SCAN of a compound with moments on an open d shell can be several times too narrow."]}}